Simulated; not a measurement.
{"property": "core-level binding energies and their shifts (XPS)", "surface": "bare Ru(0001)", "species": "F2 (fluorine), after a reaction on the surface. It is split into 2 × F (bonded to the surface's Ru). Within the adsorbate 1 F–F bond opened.", "structure_from": "r²SCAN+rVV10 in our DFT code relaxed it, after a search with a learned potential. That search was for the whole adsorbate and met this product on the way, so other products may lie lower, and the barrier to it wasn't calculated. In that functional it lies at -6.69 eV from the clean slab and the free adsorbate.", "series": ["Core levels of the products of the adsorption of the halogens on bare Ru(0001), changing the halogen", "Core levels of the products of the adsorption of fluorinating gases on bare Ru(0001), changing the gas", "Core levels of the products of the adsorption of F2 on the close-packed faces of bare metals, changing the metal", "Core levels of the products of the adsorption of F2 on the metals, nitrides and oxides that meet in selective deposition, changing the surface", "Core levels of the products of the adsorption of F2 on Ru(0001), changing how the surface is ended"], "slab": "The slab was cut from the bulk crystal, with 4 atomic layers. The lowest 2 are held at the bulk's places. Here its cell has 64 Ru and 2 F in all, on 1.01 nm², which makes 0.99 of the added species per nm².", "definition": "A binding energy is the energy that takes one electron out of that atom's core shell, with the other electrons relaxed and the nuclei held, as in the main line of an X-ray photoelectron spectrum (XPS). It counts from the Fermi level. For a shift from a gas, the clean face's work function is added. A shift is this line less the other, so that a positive one is a higher binding energy. Its initial-state part is the change in the depth of the shell's Kohn–Sham level without a hole, and its final-state part is the rest, which is negative where the hole is better screened. Satellites, multiplets and vibrations are left out.", "method": "Plane-wave PAW DFT in VASP 6.6.1, in r²SCAN, RPBE and PBEsol, all on that one structure, with a cutoff of 450 eV, real-space projectors, Gaussian smearing of 0.15 eV, a shifted 3×3 mesh, and the Coulomb kernel cut off across the vacuum. The PAW files are Ru and F. Each energy is the difference of two self-consistent total energies, with and without the hole (ΔSCF). The hole is spherical and has no spin, and the rest of the core is frozen. The runs have no spin. The electron goes to the Fermi level. Our own classical correction, for a charge and its mirror image with the calculated dipole, takes out the repulsion of the hole's periodic images. Charges are Bader's, from critic2, and count the hole's own. They're only a rough guide to a shift, since a hole makes its atom's basin swell, and the border between two atoms of one element moves easily. So a species' gain of Bader electrons overstates what the hole draws from the slab, most of all where its atom is bonded to the surface. A bond here is a distance within about 0.4 Å of the sum of two covalent radii.", "scale": "The calculation gives only differences, so each functional is made to match one measured line of each element, which no shift depends on: F 1s at 694.31 eV in HF gas (as given by Beach, 1985); Ru 3d5/2 at 280 eV from the Fermi level in ruthenium (as given by the X-Ray Data Booklet).", "known_errors": "Our lab check was on faces of metals, clean and with atoms or small molecules. r²SCAN missed 19 measured shifts of the substrate's own top atoms by 0.07 eV on average, or 20% of their mean size (RPBE by 0.06 eV and PBEsol by 0.06 eV), and by 0.1 at most, and had the right sign in 15 of the 15 of 0.2 eV or more. It missed 34 binding energies by 0.20 eV on average, or 0.05% (RPBE by 0.26 eV and PBEsol by 0.27 eV), and by 0.7 at most. In a change of those from one species or surface to another it missed by 0.29 eV, or 23% of the changes' mean size. That met our own marks. It had no case like this one, with such a species on this sort of substrate, so these values' errors may be larger. On the molecules by which we chose the PAW files, r²SCAN's shifts differed on average from those of all-electron PySCF, whose whole core relaxes, by 0.03 eV for F (3%; 8 molecules; 0.01 eV in the final-state part alone) and 0.34 eV for Ru (5%; 3 molecules; 0.07 eV in the final-state part alone). In tests on Al, Cu or Ru, a line moved by 0.02 eV on average and 0.07 at most with the holes twice as far apart, at the same coverage (6 holes, in PBEsol); by 0.01 eV on average and 0.02 at most with a finer k-mesh (6 holes, in PBEsol); by 0.04 eV on average and 0.14 at most with a cutoff of 600 eV and exact projectors (6 holes, in r²SCAN). At the top of a tall species the holes' distance moved one by 0.11 eV. No thicker slab of a metal was tested. No shift of a surface species from a free molecule was checked against measurements, and such a one also has the error of the face's vacuum level. The lines are for this coverage, and include the field of the species in the other cells. In three PBEsol tests outside metals, a quarter of the coverage moved a line by 0.14 to 0.37 eV, or 14 to 27% of the species' change to the vacuum level. A line also depends on its structure: bonds 0.02 Å shorter moved one molecule's Hf 4f by 0.22 eV.", "substrate": {"about": "Its own lines are of a hole in a supercell of 96 atoms of the bulk crystal, at the slab's calculated lattice. The scales' crystals have lattices of their own, so even a pure metal's line can differ a little from the one that sets its scale.", "binding_energy_eV": {"Ru 3d5/2": {"r²SCAN": 279.99, "RPBE": 280.0, "PBEsol": 279.99}}, "clean_face's_work_function_eV": {"r²SCAN": 5.05, "RPBE": 4.87, "PBEsol": 5.17}, "work_function_with_the_species_in_r²SCAN_eV": 5.29}, "lines": [{"line": "F 1s", "atom": "F1", "which_is": "F, bonded to 3 Ru of the surface", "atoms_like_it_with_itself": 2, "bond_lengths_ang": {"surface Ru": [2.23, 2.25, 2.25]}, "height_over_the_clean_face's_outermost_heavy_atom_ang": 1.6, "binding_energy_eV": {"r²SCAN": 683.15, "RPBE": 683.19, "PBEsol": 683.31}, "shifts": [{"from": "free F2's F bonded to F", "eV": {"r²SCAN": -8.55, "RPBE": -8.62, "PBEsol": -8.36}, "initial-state_part_in_r²SCAN_eV": -3.21, "final-state_part_in_r²SCAN_eV": -5.34}], "in_r²SCAN": {"bader_charge_without_and_with_the_hole_e": [-0.66, -0.05], "species'_gain_of_bader_electrons_with_the_hole": 0.4, "correction_for_the_hole's_images_already_included_eV": -0.01}}, {"line": "Ru 3d5/2", "atom": "Ru2", "which_is": "surface Ru bonded to 9 Ru, and to F of the species", "atoms_like_it_with_itself": 6, "bond_lengths_ang": {"Ru": "2.57 to 2.74", "species F": [2.25]}, "height_over_the_clean_face's_outermost_heavy_atom_ang": 0.0, "binding_energy_eV": {"r²SCAN": 279.74, "RPBE": 279.75, "PBEsol": 279.78}, "shifts": [{"from": "the substrate's own line", "eV": {"r²SCAN": -0.25, "RPBE": -0.25, "PBEsol": -0.22}, "initial-state_part_in_r²SCAN_eV": -0.18, "final-state_part_in_r²SCAN_eV": -0.07}], "in_r²SCAN": {"bader_charge_without_and_with_the_hole_e": [0.13, -0.15], "correction_for_the_hole's_images_already_included_eV": 0.0}}], "agreement_of_the_functionals": {"shifts_whose_sign_they_agree_on": 2, "shifts_whose_sign_they_disagree_on": 0, "their_mean_span": "0.15 eV, or 3% of the shifts' mean size"}, "clean_face's_top_atoms'_binding_energies_in_r²SCAN_eV": ["Ru bonded to 9 Ru, 0.0 Å deep: 279.65", "Ru bonded to 12 Ru, 2.0 Å deep: 280.16"], "structure": {"about": "In Å, with z along the outward normal. The atoms with lines are numbered, and the rest of the species and the slab's nearest atoms follow.", "cell_ang": [[10.788, 0.0, 0.0], [-5.394, 9.343, 0.0], [0.0, 0.0, 18.0]], "atoms": ["F1 0.00 0.00 0.00", "Ru2 0.01 -1.55 -1.63", "F 4.02 -2.32 0.00", "Ru 2.75 -1.59 -1.64", "Ru -1.31 0.76 -1.63", "Ru 1.35 0.77 -1.63", "Ru 4.06 -3.89 -1.63", "Ru 5.40 -1.58 -1.63", "Ru 0.02 -3.13 -3.67", "Ru -1.33 -0.80 -3.69", "Ru 1.37 -0.79 -3.68", "Ru -2.69 -1.59 -1.64", "Ru -1.34 -3.92 -1.63", "Ru 1.34 -3.94 -1.64", "Ru -5.37 -6.22 -1.64", "Ru 4.08 0.80 -1.64", "Ru -4.01 -3.92 -1.64"]}, "run_times": ["the ground state of a slab in VASP, in PBEsol and then RPBE and then r²SCAN (66 atoms): 1,065 s on 16 vCPUs (AMD EPYC).", "a core hole of a slab in VASP, in PBEsol and then RPBE and then r²SCAN, 2 runs (66 atoms): 856 to 1,176 s each on 16 vCPUs (AMD EPYC)."]}